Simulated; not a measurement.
{"formula": "SrCa5S6", "space_group": "C2/m", "property": "point defect", "of": {"defect": "Yb on Ca's site", "site": ["Ca", "4h", 0, 0.1664, 0.5]}, "method": {"name": "r²SCAN supercell at one k-point, searched from several starting structures in PBEsol, corrected for its size, and set against HSE06's band edges", "program": "VASP 6.6.1, with our DFT code for the band edges and the permittivity, and pydefect 0.10.1 for the correction", "known_error": "Levels of a 4f shell weren't checked against measurement, but in r²SCAN Eu's lay 1.1 and 2.9 eV nearer the valence band, in two crystals, than an empirical model of spectra puts them; formation energies were 0.5 eV off for Schottky and Frenkel pairs, nearly all in halides, and a like calculation of neutral oxygen vacancies was 0.8 eV off."}, "notes": ["Charges from +2 to −2 were calculated, in a supercell of 48 atoms whose images lie 10.8 Å apart. There, at one mean-value k-point, away from Γ, VASP relaxed 18 defect structures with PBEsol, and then, with r²SCAN, the best at each charge that the defect held. A relaxation stops, often at its first step in the second functional, once it is predicted to gain under 4 meV more in the first or 8 meV in the second, and that gain is counted. One that runs out of steps may have up to 50 meV left. The size correction (after Kumagai and Oba) uses a static permittivity of 11.0. Of three sites it is on the one that is lowest at a charge of 0, by 0.00 and 0.01 eV in PBEsol. Its other charges were started only there, and on another site its levels may differ.", "An electron that might trap itself beside it wasn't sought. Only the nearest neighbours are listed, so longer bonds may be left out.", "The remaining notes are on the crystal's structure and ground state.", "The gap in r²SCAN is typically 20 to 30% too narrow, by our tests."], "caution": "Some of these results are doubtful; see the notes after them.", "structure": {"cell": {"a": 7.053, "b": 12.215, "c": 7.05, "beta": 109.49}, "sites": [["Sr", "2a", 0, 0, 0], ["Ca", "2d", 0, 0.5, 0.5], ["Ca", "4g", 0, 0.3331, 0], ["Ca", "4h", 0, 0.1664, 0.5], ["S", "4i", 0.2561, 0, 0.7447], ["S", "8j", 0.2446, 0.3294, 0.746]], "relaxed_in": "r²SCAN", "starting_structure": "a calculated one from the Alexandria database"}, "values": {"stable_charges": null, "transition_levels": null, "formation_energy_with_fermi_level_at_valence_band_top_eV": null, "formation_energy_with_fermi_level_in_mid_gap_eV": null}, "ground_state": {"method": "r²SCAN", "program": "our DFT code", "energy_above_hull_meV_per_atom": 10, "magnetic_order": "none"}, "notes_on_the_results": {"notes": ["The band edges are HSE06's, by our DFT code, 3.4 eV apart. Aligned by the mean electrostatic potential, HSE06's valence-band top lies 0.40 eV below r²SCAN's, and its conduction-band bottom 0.20 eV above r²SCAN's, whose gap is 2.82 eV with the supercell's settings. Unless it is said below, a deep level stays put while those edges move, so its depth changes by that edge's shift.", "The defect's levels aren't settled, since at a charge of +2 and +1 a run didn't finish or didn't settle.", "The study goes on without counting those runs of the defect, so none of the numbers below is settled. That leaves no calculated state at a charge of +2, though one there may be stable. It may lie far lower, so any formation energy below may be far too high, and any charge beyond those that were calculated is a guess. As the Fermi level rises through the gap, the defect's charge goes from +1 to 0. (+1/0) lies 1.64 eV above the valence-band top and 1.79 eV below the conduction-band bottom.", "At a charge of 0, it has 6 S at 2.80 to 2.86 Å, where Ca had 6 S at 2.82 to 2.89 Å. At a charge of +1, with one unpaired electron and 82% of the atoms' spin on one Yb, it has 6 S at 2.73 to 2.78 Å, where Ca had 6 S at 2.82 to 2.89 Å.", "Formation energy, not settled: 0.06 eV with the Fermi level in mid-gap (−1.58 eV at the valence-band top and 0.06 eV at the conduction-band bottom), under the conditions of growth that favour the defect most, with chemical potentials, counted from the elements at 0 K, of 0.00 eV for Yb and 0.00 eV for Ca, in equilibrium with solid CaS from the Materials Project and solid YbS from the Materials Project. Where the energy is below zero, the defect would form until it had moved the Fermi level. These energies put the crystal 10 meV per atom above its competing phases of other formulas, which is within the functional's error, so it is taken as level with them, which narrows the chemical potentials' range or fixes them.", "At a charge of +1 the defect can capture an electron from the conduction-band bottom, which frees 1.79 eV. Its luminescence isn't settled, since its levels aren't, so these numbers are only for information. The atoms then move, by 1.3 amu^½ Å in mass-weighted distance, and give 0.39 eV to phonons, so the emission peaks at 1.40 eV. Of that relaxation, 0.22 eV is the correction for the cell's size, mostly for the ions' polarisation beyond it. The motion and its forces are only those within the cell. By the forces that set off that motion, the phonons' mean energy is 33 meV, and so the Huang–Rhys factor is 12. That makes the band 0.27 eV wide at half its height in the cold, and 0.36 eV at 300 K. The two states' parabolas cross 1.2 eV up, which is the classical barrier to capture without light. Any error in HSE06's gap passes into these energies.", "At a charge of +2 and +1 at least one starting structure didn't settle, or rearranged the whole cell, and is left out. Where Yb has a partly filled d or f shell, its levels are less sure, since r²SCAN misplaces such a shell. Spin–orbit coupling is left out, though it is strong in the f shell of Yb."]}, "run_times": {"this_property": ["Our DFT code, r²SCAN single point (12 atoms, 36 k-points): 7 s on 4 vCPUs (AMD EPYC).", "Our DFT code, HSE06 single point with band energies (12 atoms, 36 k-points, bands at 1 k-point): 30 s on 16 vCPUs (AMD EPYC).", "Our DFT code, r²SCAN single point with band energies (12 atoms, 4×4×4 k-mesh, bands at 4 k-points): 8 s on 4 vCPUs (AMD EPYC).", "Our DFT code, r²SCAN DFPT Γ-point phonons, permittivity and Born charges with their ground state (12 atoms, 36 k-points, further k-points of its own for the field's response): 26 s on 16 vCPUs (AMD EPYC).", "pydefect, finite-size charge corrections, 14 runs: 2 to 3 s each on 4 vCPUs, summing to 31 s.", "Its runs, timed or not, include those on the perfect crystal, and any on an element, but not those behind its hull of competing phases."]}}